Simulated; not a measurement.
{"formula": "Y3Zn9Al2", "space_group": "Immm", "property": "electric field gradients and quadrupole couplings", "method": {"name": "r²SCAN", "program": "dft", "known_error": "In our tests on 74 crystals, 83 quadrupole couplings of various elements lay typically 10% from the measured ones, and within 25% four times in five, though small ones can be far off."}, "notes": ["The gradients are for atoms at rest. Vzz is the tensor's principal value of largest size. A coupling is the size of eQVzz/h, for the isotope's tabulated quadrupole moment Q (Stone, IAEA, INDC(NDS)-0833, 2021). A site's number counts its element's sites in the structure's order."], "caution": "Some of these results are doubtful; see the notes after them.", "structure": {"cell": {"a": 4.223, "b": 9.328, "c": 12.593}, "sites": [["Y", "2a", 0, 0, 0], ["Y", "4i", 0, 0, 0.2997], ["Zn", "2d", 0.5, 0, 0.5], ["Zn", "8l", 0, 0.2773, 0.1393], ["Zn", "8l", 0, 0.3651, 0.3384], ["Al", "4h", 0, 0.2003, 0.5]], "relaxed_in": "r²SCAN", "starting_structure": "a calculated one from the Alexandria database"}, "values": {"sites": {"Y1": {"Vzz_1e21_V_per_m2": -4.26, "asymmetry": 0.77}, "Y2": {"Vzz_1e21_V_per_m2": -2.82, "asymmetry": 0.73}, "Zn1": {"Vzz_1e21_V_per_m2": -1.82, "asymmetry": 0.2, "isotope": "67Zn", "quadrupole_coupling_size_MHz": 5.38, "highest_NQR_line_MHz": 1.6}, "Zn2": {"Vzz_1e21_V_per_m2": 3.83, "asymmetry": 0.56, "isotope": "67Zn", "quadrupole_coupling_size_MHz": 11.3, "highest_NQR_line_MHz": 3.22}, "Zn3": {"Vzz_1e21_V_per_m2": 2.13, "asymmetry": 0.47, "isotope": "67Zn", "quadrupole_coupling_size_MHz": 6.28, "highest_NQR_line_MHz": 1.81}, "Al": {"Vzz_1e21_V_per_m2": -1.55, "asymmetry": 0.47, "Vzz_axis": "along c", "isotope": "27Al", "quadrupole_coupling_size_MHz": 5.49, "highest_NQR_line_MHz": 1.58}}}, "ground_state": {"method": "r²SCAN", "program": "dft", "energy_above_hull_meV_per_atom": 8, "magnetic_order": "none"}, "notes_on_the_results": {"notes": ["By Löwdin's projections, Al's p orbital along the axis of Vzz holds 1.16 electrons, and the two across it 1.06 each on average. These counts move charge from anions to cations, so they compare only between sites with like neighbours, and to about 0.03 electron. In our tests an imbalance of under 0.2 electron followed the gradient poorly.", "At Y1, Y2, Zn1, Zn2 and Zn3, a coarser mesh of k-points may change the gradient by up to a quarter, or by 0.04 × 10²¹ V/m² where it is small."]}, "run_times": {"this_property": ["r²SCAN single point with electric field gradients, 2 runs (14 atoms): 15 s (400 k-points) and 25 s (768 k-points) on 16 vCPUs (AMD EPYC).", "r²SCAN single point (14 atoms, 400 k-points): 15 s on 16 vCPUs (AMD EPYC).", "Together these used 15 vCPU-minutes."]}}